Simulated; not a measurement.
{"formula": "Sr2VN3", "space_group": "C2/c", "property": "point defect", "of": {"defect": "interstitial Sr"}, "method": {"name": "HSE06 supercell at one k-point, with the atoms held where r²SCAN left them after a search in PBEsol, and corrected for its size", "program": "VASP 6.6.1, with our DFT code for the band gap and the permittivities, and pydefect 0.10.1 for the correction", "known_error": "This sort of defect wasn't checked systematically, but donors' levels deeper than 0.1 eV were 0.3 eV from measured ones on average, and anion vacancies' 0.5 eV."}, "notes": ["Charges from +2 to 0 were calculated, in a supercell of 72 atoms whose images lie 10.2 Å apart. There, at one mean-value k-point, away from Γ, VASP relaxed six defect structures with PBEsol, and then, with r²SCAN, the best at each charge that the defect held. A relaxation stops, often at its first step in the second functional, once it is predicted to gain under 4 meV more in the first or 8 meV in the second, and that gain is counted. One that runs out of steps may have up to 50 meV left. The size correction (after Kumagai and Oba) uses a static permittivity of 15 to 25 by axis.", "Only its likeliest places were calculated, so a lower one may have been missed. Only the nearest neighbours are listed, so longer bonds may be left out.", "The remaining notes are on the crystal's structure and ground state.", "The gap in r²SCAN is typically 20 to 30% too narrow, by our tests."], "caution": "Some of these results are doubtful; see the notes after them.", "structure": {"cell": {"a": 5.703, "b": 10.987, "c": 12.296, "beta": 90.75}, "sites": [["Sr", "8f", 0.2456, 0.1109, 0.4228], ["Sr", "8f", 0.2464, 0.1973, 0.8539], ["V", "8f", 0.2449, 0.4978, 0.3359], ["N", "4e", 0, 0.0237, 0.25], ["N", "4e", 0, 0.5516, 0.25], ["N", "8f", 0.2239, 0.3399, 0.3666], ["N", "8f", 0.2394, 0.0894, 0.0467]], "relaxed_in": "r²SCAN", "starting_structure": "a calculated one from the Materials Project"}, "values": {"host_band_gap_eV": 2.54, "stable_charges": [2, 1, 0], "further_charges_may_be_stable": true, "transition_levels": [{"charges": "+2/+1", "above_valence_band_eV": 2.03, "below_conduction_band_eV": 0.51}, {"charges": "+1/0", "above_valence_band_eV": null, "below_conduction_band_eV": null}]}, "ground_state": {"method": "r²SCAN", "program": "our DFT code", "energy_above_hull_meV_per_atom": 0, "magnetic_order": "none"}, "notes_on_the_results": {"notes": ["VASP then ran HSE06 on three of the defect's structures and on the perfect cell, with the atoms held. Those are the states that were stable in r²SCAN or might become so, and the hybrid hasn't tested any other charge. The valence-band top is the perfect cell's highest level, moved by r²SCAN's step from its k-point to the true top, and the gap of 2.5 eV is HSE06's by our DFT code.", "As the Fermi level rises through the gap, the defect's charge goes from +2 to +1, then 0. (+2/+1) lies 2.03 eV above the valence-band top and 0.51 eV below the conduction-band bottom. (+1/0) isn't settled: at a charge of 0, a further electron may well be held like the one before it, but this method can't show by how much. It isn't known whether the defect can turn negative.", "Counting from the valence-band top, the study from r²SCAN's energies, in the same gap, has (+2/+1) at 2.07 eV; (+1/0) not settled. That study's energy at a charge of +1 isn't plain r²SCAN's, whose self-interaction tends to spread a carrier. The trapped electron's energy is taken from its orbital, as calculated in the same structure without that carrier. Not all of that study's levels are settled.", "At a charge of +2, it has 3 N at 2.41 to 2.49 Å and 2 Sr at 2.84 Å, and 2 Sr atoms have moved 0.8 Å away from it. At a charge of +1, with one unpaired electron and 49% of the atoms' spin on one V, it has 3 N at 2.41 to 2.47 Å and 2 Sr at 2.87 Å, and 2 Sr atoms have moved 0.8 Å away from it.", "With self-interaction taken out, the study in r²SCAN traps an electron 0.46 eV from the conduction-band bottom, at a charge of +1. Methods can differ by half an eV or more on such a carrier, even on one structure.", "These further numbers aren't settled. Another state at a charge of +1 isn't counted, since a carrier has a wide orbital, which in so small a cell gains too much by exchange with itself. If it is counted, then by HSE06's own states, at +2 and +1, (+2/+1) lies 0.55 eV below the conduction-band bottom. The energy of so spread an electron depends on the cell. At its one k-point, the perfect crystal's lowest empty level lies 0.05 eV above the conduction-band bottom, and the electron gains up to 0.11 eV by exchange with itself.", "HSE06 often makes so wide a gap too narrow, by a few tenths of an eV or, in the widest, by over 2 eV, so levels may lie further from one edge or both than is given, and one just inside the true gap may be missed."]}, "run_times": {"this_property": ["Our DFT code, r²SCAN single point (24 atoms, 30 k-points): 16 s on 4 vCPUs (AMD EPYC).", "Our DFT code, HSE06 single point with band energies (24 atoms, 30 k-points, bands at 5 k-points): 4.6 min on 16 vCPUs (AMD EPYC).", "Our DFT code, r²SCAN single point with band energies (24 atoms, 75 k-points, bands at 4 k-points): 12 s on 16 vCPUs (AMD EPYC).", "Our DFT code, r²SCAN DFPT Γ-point phonons, permittivity and Born charges with their ground state (24 atoms, 48 k-points, further k-points of its own for the field's response): 99 s on 16 vCPUs (AMD EPYC).", "pydefect, finite-size charge corrections, 16 runs: 2 to 3 s each on 4 vCPUs (AMD EPYC), summing to 39 s.", "Its runs, timed or not, include those on the perfect crystal, and the semilocal search for the defect's structures."]}}